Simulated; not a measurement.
{"formula": "In2GaF5", "space_group": "P4/mmm", "property": "infrared spectrum", "method": {"name": "r²SCAN, from the harmonic vibrations at Γ and the Born charges", "program": "dft", "known_error": "In our tests of r²SCAN on 200 measured infrared and Raman lines of 41 crystals, half of the frequencies were within 1.6% and nine in ten within 7%, soft ones worst, but no intensity was compared with a measurement."}, "notes": ["Only a few kinds of bond are examined in naming a mode's motion, so it may also stretch others.", "The lines are at their harmonic, transverse frequencies, and a negative one is imaginary. Stability away from Γ wasn't calculated. Intensities are areas, averaged over directions and for a mole of the formula as it's written. A relative one has the largest as 100, and is null where symmetry forbids the line. Brackets give the direction of the field that is absorbed. Only the main shares of the kinetic energy are given.", "The remaining notes are on the crystal's structure and ground state.", "The gap of a halide in r²SCAN is typically 25 to 35% too narrow, by our tests."], "caution": "Some of these results are doubtful; see the notes after them.", "values": {"infrared_active_lines": 8, "strongest_line_cm-1": null, "as_calculated_for_the_unstable_structure": {"strongest_line_cm-1": 247, "its_intensity_km_per_mol": 422, "total_intensity_km_per_mol": 2140, "highest_polar_longitudinal_frequency_cm-1": 525, "lines": [{"frequency_cm-1": -74, "symmetry": "A2u (∥ c)", "relative_intensity": 81, "raman_active": false, "kinetic_energy": "F 48%, In 40%"}, {"frequency_cm-1": -42, "symmetry": "B2u", "relative_intensity": null, "raman_active": false, "kinetic_energy": "In 100%"}, {"frequency_cm-1": 24, "symmetry": "Eu (⊥ c)", "relative_intensity": 90, "raman_active": false, "kinetic_energy": "F 42%, In 41%, Ga 16%"}, {"frequency_cm-1": 47, "symmetry": "A2g", "relative_intensity": null, "raman_active": false, "kinetic_energy": "F 100%"}, {"frequency_cm-1": 51, "symmetry": "Eu (⊥ c)", "relative_intensity": 27, "raman_active": false, "kinetic_energy": "In 95%"}, {"frequency_cm-1": 138, "symmetry": "B1u", "relative_intensity": null, "raman_active": false, "kinetic_energy": "F 100%"}, {"frequency_cm-1": 165, "symmetry": "Eg", "relative_intensity": null, "raman_active": true, "kinetic_energy": "F 100%"}, {"frequency_cm-1": 172, "symmetry": "Eu (⊥ c)", "relative_intensity": 8, "raman_active": false, "kinetic_energy": "F 99%"}, {"frequency_cm-1": 191, "symmetry": "A2u (∥ c)", "relative_intensity": 92, "raman_active": false, "kinetic_energy": "Ga 64%, F 34%"}, {"frequency_cm-1": 247, "symmetry": "Eu (⊥ c)", "relative_intensity": 100, "raman_active": false, "kinetic_energy": "F 60%, Ga 36%"}, {"frequency_cm-1": 296, "symmetry": "B1g", "relative_intensity": null, "raman_active": true, "kinetic_energy": "F 100%"}, {"frequency_cm-1": 375, "symmetry": "B2g", "relative_intensity": null, "raman_active": true, "kinetic_energy": "F 100%", "motion": "stretches Ga–F"}, {"frequency_cm-1": 497, "symmetry": "A2u (∥ c)", "relative_intensity": 32, "raman_active": false, "kinetic_energy": "F 94%", "motion": "stretches Ga–F"}, {"frequency_cm-1": 502, "symmetry": "Eu (⊥ c)", "relative_intensity": 76, "raman_active": false, "kinetic_energy": "F 71%, Ga 28%", "motion": "stretches Ga–F"}, {"frequency_cm-1": 505, "symmetry": "A1g", "relative_intensity": null, "raman_active": true, "kinetic_energy": "F 100%", "motion": "stretches Ga–F"}]}}, "structure": {"cell": {"a": 6.175, "c": 3.893}, "sites": [["In", "2e", 0, 0.5, 0.5], ["Ga", "1a", 0, 0, 0], ["F", "1b", 0, 0, 0.5], ["F", "4j", 0.2143, 0.2143, 0]], "relaxed_in": "r²SCAN", "starting_structure": "a calculated one, made by putting other elements into a structure from the Materials Project or the Crystallography Open Database and relaxing it with the learned potential PET-OMat"}, "ground_state": {"method": "r²SCAN", "program": "dft", "energy_above_hull_meV_per_atom": 77, "magnetic_order": "none"}, "notes_on_the_results": {"notes": ["By symmetry, the optical modes are A1g + B1g + B2g + Eg, seen in Raman spectra alone; 3A2u + 5Eu, seen in infrared spectra alone; and A2g + B1u + B2u, seen in neither.", "The second strongest line, at 191 cm⁻¹, is 92% as strong as the strongest, so a small error could make them change places. No line or strength counts as a value, since the structure is unstable.", "The Born charges, as means over directions and each element's atoms, are 1.93 for In, 3.07 for Ga and −1.39 for F. A line's dipole needn't follow from the mean Born charges, since their principal values run from 1.13 to 2.43 for In and from −1.94 to −1.04 for F.", "An imaginary frequency means that in r²SCAN the crystal would distort along that vibration. Moving the atoms along the vibration at 74i cm⁻¹ would lower the space group to P4mm.", "The remaining notes are on the crystal's structure and ground state.", "Another structure of this formula, one from Alexandria in space group C2/c, lies 55 meV per atom below the crystal."]}, "run_times": {"this_property": ["r²SCAN DFPT Γ-point phonons, permittivity and Born charges with their ground state (8 atoms, 72 k-points, further k-points of its own for the field's response): 85 s on 4 vCPUs (Intel Xeon)."]}}